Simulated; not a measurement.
{"formula": "BaBi2CuS4", "space_group": "Cmcm", "property": "relaxed structure and formation energy", "method": {"name": "r²SCAN+rVV10", "program": "dft"}, "notes": ["A learned potential took the relaxation's first steps, and DFT finished it. No distortion of lower symmetry was looked for, except any that an order of spins or orbitals brings, so the crystal may be unstable against one.", "The values with spin–orbit coupling rest on a further run, with no atom moved. All the others leave it out. In our tests on four compounds of Pb, formation energies lay 0.12 eV per atom below measured enthalpies on average without the coupling, and 0.03 below with it.", "The hull is built from a list of measured and predicted phases of these elements, in the same method. Most of those were relaxed by a learned potential and then loosely by DFT, which in a few left the potential's cell as it was.", "In our tests the cohesive energies of 22 transition metals missed by 0.4 eV per atom on average, and a compound carries its elements' errors in proportion.", "Without spin–orbit coupling, which lowers free atoms of Tl, Pb, Bi and Po, the cohesive energy is too high.", "The states at the Fermi level are averaged over about 0.1 eV.", "A label such as S1 counts that element's sites, in the structure's order.", "The formation energy is relative to bcc Ba, rhombohedral Bi, fcc Cu and orthorhombic S₈.", "Our list of phases has no other structure of this formula, so none was compared."], "values": {"formation_energy_eV_per_atom": -0.84, "energy_above_hull_meV_per_atom": 109, "cohesive_energy_eV_per_atom": 3.81, "band_gap_eV": 0.0, "states_at_fermi_level_per_eV_per_atom": 0.15, "unenhanced_sommerfeld_coefficient_mJ_per_K2_per_mol_of_atoms": 0.36, "density_g_per_cm3": 6.38, "volume_Å3_per_atom": 24.32, "magnetic_order": "none", "formation_energy_with_spin_orbit_eV_per_atom": -0.804, "band_gap_with_spin_orbit_eV": 0.0, "states_at_fermi_level_with_spin_orbit_per_eV_per_atom": 0.19, "dimensions_of_bonding": 3, "is_polar": false, "nearest_neighbours_Å": {"Cu–S": 2.37, "Bi–S": 2.73, "Ba–S": 3.21}, "neighbours": {"Ba": "8 S (4 at 3.21, 2 at 3.22 and 2 at 3.79 Å) and 3 Cu (1 at 3.42 and 2 at 3.70 Å) [1 more S at 4.04 Å]", "Bi": "6 S at 2.73 to 2.97 Å [BiS₆ octahedron, angles 82 to 102°]", "Cu": "4 S (2 at 2.37 and 2 at 2.42 Å) [CuS₄ tetrahedron, angles 101 to 129°]", "S1": "4 Bi at 2.82 Å and 2 Ba at 3.79 Å", "S2": "2 Cu at 2.42 Å (129° apart), 2 Bi at 2.86 Å and 2 Ba at 3.22 Å", "S3": "1 Cu at 2.37 Å, 3 Bi (1 at 2.73 and 2 at 2.97 Å) and 2 Ba at 3.21 Å"}, "shortest_distances_of_other_pairs_Å": {"Bi–Cu": 3.53, "Bi–Bi": 3.56}, "lowest_mixture_of_other_formulas": [{"formula": "BaBi2S4", "space_group": "P-6", "share_of_atoms": 0.875, "formation_energy_eV_per_atom": -1.084, "structure_is_from": "the Materials Project"}, {"formula": "Cu", "share_of_atoms": 0.125}], "energy_above_that_mixture_meV_per_atom": 109}, "structure": {"cell": {"a": 4.369, "b": 12.823, "c": 13.891}, "sites": [["Ba", "4c", 0, 0.1178, 0.25], ["Bi", "8f", 0, 0.3728, 0.0515], ["Cu", "4c", 0, 0.851, 0.25], ["S", "4a", 0, 0, 0], ["S", "4c", 0, 0.433, 0.25], ["S", "8f", 0, 0.2665, 0.6184]], "relaxed_in": "r²SCAN+rVV10", "before_relaxation": {"source": "a calculated one from the Alexandria database", "space_group": "Cmcm", "cell": {"a": 4.376, "b": 13.082, "c": 14.032}, "sites": [["Ba", "4c", 0, 0.1194, 0.25], ["Bi", "8f", 0, 0.3727, 0.0519], ["Cu", "4c", 0, 0.8536, 0.25], ["S", "4a", 0, 0, 0], ["S", "4c", 0, 0.4351, 0.25], ["S", "8f", 0, 0.2634, 0.6179]]}}, "notes_on_the_results": {"notes": ["Through its 8 S, Ba shares faces with 2 Ba, edges with 10 Bi and 3 Cu, and corners with 2 Ba, 4 Bi and 2 Cu. Through its 6 S, Bi shares edges with 5 Ba, 5 Bi and 2 Cu, and corners with 2 Ba, 3 Bi (Bi–S–Bi 149 to 180°) and 1 Cu. Through its 4 S, Cu shares edges with 3 Ba and 4 Bi, and corners with 2 Ba, 2 Bi and 2 Cu (Cu–S–Cu 129°).", "No lower state came from starting with parallel spins."], "on_the_method": {"known_error": "On compounds with a large volume per atom in our tests, it missed measured formation enthalpies by 0.06 eV per atom and volumes by 1.7% on average. Its competing phases and elements may have used any of our builds. Put on one zero, their energies agreed within 0.13 meV per atom in nine of ten, but about one magnetic run in fifty ended in another state."}}, "run_times": {"relaxation_and_ground_state": ["The learned potential PET-MAD, first guess at the structure, which DFT may not use (16 atoms): 16 s on 4 vCPUs (AMD EPYC).", "r²SCAN+rVV10 single point, 2 runs (16 atoms): 25 s (96 k-points, light settings) and 32 s (24 k-points, spin-polarised) on 4 vCPUs (Intel Xeon).", "r²SCAN+rVV10 single point, 3 runs (16 atoms): from 7 s to 21 s (both of those: 96 k-points, spin-polarised, light settings) on 16 vCPUs, summing to 37 s.", "r²SCAN+rVV10 relaxation (16 atoms, 96 k-points, 8 steps): 39 s on 16 vCPUs (Intel Xeon).", "r²SCAN+rVV10 single point with band energies (16 atoms, 108 k-points, bands at 130 k-points): 20 s on 16 vCPUs (AMD EPYC).", "r²SCAN+rVV10 single point with density of states (16 atoms, 96 k-points, 768-point k-mesh for the density of states): 18 s on 16 vCPUs (AMD EPYC).", "r²SCAN+rVV10+SOC single point with density of states (16 atoms, 96 k-points, 768-point k-mesh for the density of states): 56 s on 16 vCPUs (AMD EPYC).", "Together these used 50 vCPU-minutes."]}}